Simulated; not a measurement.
{"formula": "CaPt2Bi2", "space_group": "P2_1/m", "property": "orbital make-up of the electronic states", "method": {"name": "r²SCAN+rVV10, with Löwdin's projections of the states", "program": "our DFT code", "known_error": "In our tests on 61 crystals, our DFT code and VASP agreed within 0.05 eV on a centre and 1 point on a share nine times in ten, but another choice of orbitals often changes a share by 10 to 60% of itself, and typically moves a centre by 0.1 eV, or by 0.3 for an early metal's d and 0.7 for a metal's p."}, "notes": ["Our DFT code projects the states on free atoms' orbitals, made orthogonal by Löwdin's method, and our own script averages over energy, so counts and shares are approximate.", "A shell's centre is the mean energy of the middle 80% of its filled states, over all its element's atoms, and its marks are the means around their 10% and 90% points. Its count includes its share of the bonds, so a formally empty shell has one too.", "Energies are from the Fermi level, and states are counted down to −12 eV, or −17 for Bi 6s and Bi 6p. A shell may have gaps between its marks, so its centre is a mean and needn't be a level. Weight in a distant band can pull a mark far out, and the centre too.", "Densities of states are of both spins, and are converged to about 5%, except beside narrow peaks and in dips. Those at the Fermi level are averaged over about 0.1 eV, so beside a steep edge they take in its tail.", "The rest of the states lies in shells that aren't named, such as most elements' outer s, or in no orbital, as between the atoms. Most metals' empty p shells aren't projected on, so their neighbours' counts and shares take in part of that weight.", "The empty d shell of Ca is projected on for the shares, and not for the counts.", "The d shell of Ca is wide enough to take in part of the neighbours' states, so its weight at the Fermi level can be too high.", "These states are calculated without spin–orbit coupling, which would split Bi 6p and Pt 5d."], "values": {"filled_shells": {"Pt 5d": {"electrons_per_atom": 9.2, "centre_eV": -3.33, "lower_mark_eV": -4.9, "upper_mark_eV": -1.7}, "Bi 6s": {"electrons_per_atom": 1.8, "centre_eV": -11.35, "lower_mark_eV": -12.6, "upper_mark_eV": -4.9}, "Bi 6p": {"electrons_per_atom": 3.4, "centre_eV": -3.57, "lower_mark_eV": -6.0, "upper_mark_eV": -0.7}}, "states_at_the_fermi_level_per_eV_per_atom": 0.43, "mean_states_per_eV_per_atom_in_ranges_from_the_fermi_level": {"−1.5 to 0 eV": 0.47, "−0.3 to 0 eV": 0.39, "0 to 0.3 eV": 0.44, "0 to 1.5 eV": 0.4}, "shares_at_the_fermi_level_percent": {"Bi 6p": 47, "Pt 5d": 28, "Ca 3d": 10, "Bi 6s": 4, "the rest": 12}, "states_at_the_fermi_level_per_eV_per_atom_of_its_element": {"Ca 3d": 0.21, "Pt 5d": 0.3, "Bi 6s": 0.042, "Bi 6p": 0.51}}, "structure": {"cell": {"a": 5.296, "b": 4.568, "c": 10.426, "beta": 103.85}, "sites": [["Ca", "2e", 0.1066, 0.25, 0.2772], ["Pt", "2e", 0.6992, 0.25, 0.8751], ["Pt", "2e", 0.8361, 0.25, 0.4954], ["Bi", "2e", 0.24, 0.25, 0.9679], ["Bi", "2e", 0.4037, 0.25, 0.6203]], "relaxed_in": "r²SCAN+rVV10", "starting_structure": "a calculated one from the Alexandria database"}, "ground_state": {"method": "r²SCAN+rVV10", "program": "our DFT code", "energy_above_hull_meV_per_atom": 102, "magnetic_order": "none"}, "notes_on_the_results": {"notes": ["Within 1.5 eV of the Fermi level the density of states, per eV and atom and averaged over about 0.1 eV, is highest (0.57) at the lower end of that range. Within 1.5 eV of the Fermi level it is lowest (0.31) at +0.85 eV."]}, "run_times": {"this_property": ["Our DFT code, r²SCAN+rVV10 single point with density of states, 2 runs (10 atoms, 224 k-points, 1,365-point k-mesh for the density of states): 49 to 57 s each on 16 vCPUs (AMD EPYC).", "Of these, the runs added for the analysis of the shells (methods run: r²SCAN+rVV10) used 13 vCPU-minutes.", "Of these, the runs added for the analysis of the Fermi level (methods run: r²SCAN+rVV10) used 15 vCPU-minutes.", "A calculation may also rest on runs that weren't added for it."]}}